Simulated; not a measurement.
{"step": "W(C2H5)F3* → WF3* + C2H5*", "face": "W(110)", "about": "Part of a network of reactions for the thermal atomic layer deposition of W on itself. The slab was cut from the crystal at rev-vdW-DF2's lattice (a = 3.172 Å), and is 6.7 Å thick, with its lowest 50% of atoms held. In rev-vdW-DF2's tests of this slab with Cl, CO and an adatom, a finer k-mesh than the energies' moved an energy of adsorption by up to 0.04 eV (2.1%), a wider cell (where the site was the same) by 0.010 eV (0.5%), and more held layers by 0.02 eV (0.8%), where the percentages are of those energies' mean size.", "method": "Plane-wave PAW DFT in our DFT code. rev-vdW-DF2 made the structures and vibrations, from starts that learned potentials proposed, and r²SCAN+rVV10, optB88-vdW and RPBE are single points on those structures. optB88-vdW is close kin to rev-vdW-DF2, so their agreement shows little, and RPBE has no dispersion, so it binds large fragments too weakly. A star marks what is adsorbed. Each fragment is alone in its cell on a clean face, where a film that grows is crowded and rough. Energies are electronic, with no zero-point energy unless they say so. The slab is W64, with its lowest 32 atoms held, in a cell of 1.14 nm² by 25 Å, with a dipole correction. Its k-mesh is 3×3 for structures and 3×3 for energies, which are extrapolated from a Gaussian smearing of 0.2 eV. Each energy had a search for lower electronic states. rev-vdW-DF2's also tested for a magnet, and the other methods have spin only where it found one. Wavenumbers are with the slab held still, so by the reduced mass the stretch of a bond to one of its atoms is too low, by up to about half where that atom is much the lighter. Reactants and products are each at their lowest found, and apart, from runs that aren't among those timed here. Atoms count as bonded within 1.22 times the sum of their covalent radii plus 0.1 Å, and hollows of different stacking aren't told apart.", "search": "The learned potential PET-MAD began 18 scans and 40 guesses with the bonds half made, and refined the lowest, which it also tried at 24 other places. Another learned potential climbed from 32 copies of the lowest tops. DFT tried 4 of the lowest paths, and a lower one may exist. Moves between sites and conformers are taken to be faster than the step. One calculator jumped between all these structures, which is the likely cause of any warning on its trajectory's energy.", "known_errors": ["Against 15 barriers of small molecules on Ru, Rh, Ir and NiAl, derived from measurements (three are those of functionals that match molecular beams, one of them RPBE), the mean absolute error was 0.41 eV (46% of the mean size) in rev-vdW-DF2, 0.50 (55%) in r²SCAN+rVV10, 0.35 (39%) in optB88-vdW and 0.16 (18%) in RPBE. On average rev-vdW-DF2 put the 7 from the gas 0.56 eV (77%) too low, the 5 splittings on the surface 0.29 eV (31%) too low and the 3 recombinations 0.28 eV (22%) too high. In rev-vdW-DF2, 29 differences between them of over 0.2 eV (0.87 on average) were 58% off, and 86% had the right sign. So rev-vdW-DF2 missed our pass mark (0.2 eV and 25%, with differences under 50% off and 85% right in sign). RPBE met it. Trends between faces are barely tested. No measured case had a halogen, a precursor or a large ligand, or was on Mo or a silicide.", "In all 26 whole reactions that were checked against tabulated enthalpies (of metal halides, carbonyls and RuO₄), all four methods put the way from the gaseous precursor to the film too far uphill, by a mean 1.6 to 1.9 eV a molecule (47% to 57% of the mean size). Their spread doesn't show this error, and how it's shared among the steps is unknown.", "A random 162 steps were searched again on PET-MAD alone, about three times as hard and from another seed. In rev-vdW-DF2 its top was over 0.1 eV lower (about 14% of a typical barrier) in 24, and that much higher in 11. Only 10 of the lower ones were converged saddles that lead to the products, and those were at most 0.5 eV lower.", "As a test of the program alone, VASP made r²SCAN+rVV10 single points on the same structures for 1099 steps of smaller fragments without spin. Its barriers differed from our DFT code's by a mean 0.004 eV (0.6% of their mean size), and by at most 0.03."], "outcome": "The top is a saddle that was converged on DFT's forces, with a negative curvature along its mode. DFT relaxations from its two sides gave the structures before and after it. Those could stop at 0.05 eV/Å, so either may be a shelf and no true minimum.", "top_above_the_reactants_eV": {"rev-vdW-DF2": 0.53, "r²SCAN+rVV10": 0.59, "optB88-vdW": 0.55, "RPBE": 0.61, "range": "0.08 eV, 14% of their mean size (0.06 eV without RPBE)"}, "reaction_energy_eV": {"rev-vdW-DF2": -0.51, "r²SCAN+rVV10": -0.6, "optB88-vdW": -0.39, "RPBE": -0.44, "range": "0.21 eV, 43% of their mean size (0.21 eV without RPBE)", "signs": "agree"}, "rates": {"about": "By transition-state theory, at kT/h over the highest in free energy of the top and the two sides, with no tunnelling, diffusion or count of equivalent paths. Where two fragments meet, a constant is per site, and is to be multiplied by both coverages. The adsorbate's atoms vibrate harmonically on a rigid slab, with imaginary modes and those under 50 cm⁻¹ raised to that, which understates the entropy of what is loosely bound.", "°C": [200, 300, 400], "forward": {"rev-vdW-DF2_zero_point_change_to_the_top_eV": -0.04, "rev-vdW-DF2_prefactor_over_the_top_at_300_°C_per_s": "1.0e+13", "log10_rate_constant_per_s": {"rev-vdW-DF2": [7.8, 8.8, 9.4], "r²SCAN+rVV10": [7.2, 8.2, 9.0], "optB88-vdW": [7.6, 8.6, 9.3], "RPBE": [6.9, 8.0, 8.8], "range": [0.9, 0.8, 0.6], "range_without_RPBE": [0.6, 0.6, 0.4]}}, "backward": {"rev-vdW-DF2_zero_point_change_to_the_top_eV": -0.01, "rev-vdW-DF2_prefactor_over_the_top_at_300_°C_per_s": "2.6e+13", "log10_rate_constant_per_s": {"rev-vdW-DF2": [2.4, 4.4, 5.8], "r²SCAN+rVV10": [0.8, 3.0, 4.6], "optB88-vdW": [3.5, 5.3, 6.5], "RPBE": [2.2, 4.2, 5.7], "range": [2.7, 2.3, 1.9], "range_without_RPBE": [2.7, 2.3, 1.9]}}}, "in_rev-vdW-DF2": {"apart": {"W(C2H5)F3*": "W to 4 W; C to 1 W; H to 1 W; F to 1 W (×2)", "WF3*": "W to 4 W; F to 1 W (×2)", "C2H5*": "C to 3 W; H to 1 W (×3); C to 1 W"}, "along_the_path": {"before": {"eV_against_the_top_on_the_structures_mesh": -0.44, "parting_W1–C2_Å": 2.15, "bonded": "W to 4 W; C to 1 W; H to 1 W; F to 1 W (×2)"}, "top": {"eV_against_the_top_on_the_structures_mesh": 0.0, "parting_W1–C2_Å": 2.39, "bonded": "W to 4 W; C to 1 W; F to 1 W (×2)"}, "after": {"eV_against_the_top_on_the_structures_mesh": -0.72, "parting_W1–C2_Å": 3.63, "bonded": "W to 4 W; C to 3 W; H to 1 W (×2); C to 1 W; F to 1 W (×2)"}}, "at_the_top": {"bonds_to_the_slab_Å": {"W1–W(s)": [2.56, 2.68, 2.93, 2.96], "C2–W(s)": [2.41], "F9–W(s)": [2.19], "F10–W(s)": [2.18]}, "own_bonds_Å": {"W1–C2": 2.39, "C2–H3": 1.15, "C2–C5": 1.53, "W1–F9": 2.04, "W1–F10": 2.06, "W1–F11": 1.91}, "bader_charge_e": -1.06, "bader_charges_e": {"W1": 1.36, "C2": -0.41, "C5": 0.01, "F9": -0.69, "F10": -0.7, "F11": -0.63}, "work_function_eV": {"clean": 5.02, "with_it": 4.93}, "d_band_centre_of_the_bonded_atoms_when_clean_eV": 0.0, "largest_move_of_a_slab_atom_Å": 0.16, "wavenumbers_cm-1": "97i 59 72 92 94 122 143 153 181 188 229 254 287 299 347 436 452 507 592 874 944 982 1136 1190 1330 1352 1396 1421 2421 2808 2843 2945 2990", "structure_Å": "W1 0.00 0.00 2.05; C2 0.82 2.23 2.28; H3 0.37 3.26 2.06; H4 0.06 1.99 3.07; C5 2.15 2.41 3.01; H6 2.62 1.44 3.25; H7 2.02 2.98 3.95; H8 2.89 2.97 2.39; F9 1.73 -1.04 2.33; F10 -1.72 1.12 2.26; F11 -0.60 -1.07 3.51; W(s) -0.86 -1.26 -0.01; W(s) -1.77 1.34 0.09; W(s) 1.89 -1.19 0.15; W(s) 1.04 1.41 0.02"}}, "run_times": ["a search for a fragment's poses with the learned potential PET-MAD (75 atoms): 362 s on 16 vCPUs (AMD EPYC).", "a search for a step's saddles with the learned potential PET-MAD (75 atoms): 601 s on 16 vCPUs (Intel Xeon).", "rev-vdW-DF2 search for a saddle and its ends in our DFT code, with the learned potential PET-MAD choosing the steps, 2 runs (75 atoms): 2,085 to 6,840 s each on 16 vCPUs (Intel Xeon).", "rev-vdW-DF2 relaxation of a slab in our DFT code (64 atoms): 78 s on 16 vCPUs (Intel Xeon).", "rev-vdW-DF2 single point on a slab in our DFT code, with a search for lower electronic states, 3 runs (64 to 75 atoms): 122 to 486 s each on 16 vCPUs (AMD EPYC, Intel Xeon).", "r²SCAN+rVV10 single point on a slab in our DFT code, with a search for lower electronic states, 2 runs (64 to 75 atoms): 151 to 215 s each on 16 vCPUs (AMD EPYC).", "optB88-vdW single point on a slab in our DFT code, with a search for lower electronic states, 2 runs (64 to 75 atoms): 45 to 592 s each on 16 vCPUs (AMD EPYC, Intel Xeon).", "RPBE single point on a slab in our DFT code, with a search for lower electronic states, 2 runs (64 to 75 atoms): 29 to 205 s each on 16 vCPUs (AMD EPYC, Intel Xeon).", "searches for saddles and their ends with a learned potential, and not DFT (75 atoms): 25 s on one shared H100.", "rev-vdW-DF2 force constants of an adsorbate by finite differences in our DFT code, 2 runs (75 atoms): 1,242 to 1,513 s each on 16 vCPUs (AMD EPYC, Intel Xeon)."]}